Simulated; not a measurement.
{"formula": "Ca2Pt3O8", "space_group": "R-3m", "property": "point defect", "of": {"defect": "O vacancy", "site": ["O", "6c", 0, 0, 0.1045]}, "method": {"name": "r²SCAN supercell at one k-point, searched from several starting structures in PBEsol, corrected for its size, and set against HSE06's band edges", "program": "VASP 6.6.1, with our DFT code for the band edges and the permittivity, and pydefect 0.10.1 for the correction", "known_error": "Seven anion vacancies' levels were 0.6 eV from measured ones on average; formation energies were 0.5 eV off for Schottky and Frenkel pairs, nearly all in halides, and a like calculation of neutral oxygen vacancies was 0.8 eV off."}, "notes": ["The remaining notes are on the crystal's structure and ground state.", "In our tests on compounds of Rh, Ir, Pd, Pt or Au with oxygen or a halogen, the gap in r²SCAN was typically 30 to 50% narrower than HSE06's, which may itself be too wide."], "caution": "Some of these results are doubtful; see the notes after them.", "structure": {"cell": {"a": 6.223, "c": 15.366}, "sites": [["Ca", "6c", 0, 0, 0.3548], ["Pt", "9d", 0.5, 0, 0.5], ["O", "6c", 0, 0, 0.1045], ["O", "18h", 0.149, 0.851, 0.2377]], "relaxed_in": "r²SCAN", "starting_structure": "a measured one from the Crystallography Open Database"}, "values": {"host_band_gap_eV": 2.91, "stable_charges": [0, -1, -2], "further_charges_may_be_stable": true, "transition_levels": [{"charges": "0/-1", "above_valence_band_eV": 1.63, "below_conduction_band_eV": 1.28}, {"charges": "-1/-2", "above_valence_band_eV": 2.05, "below_conduction_band_eV": 0.87}], "formation_energy_with_fermi_level_at_valence_band_top_eV": {"0": 1.55, "-1": 3.19, "-2": 5.23}, "formation_energy_with_fermi_level_in_mid_gap_eV": 1.55, "growth_for_these_energies": {"chemical_potentials_from_elements_at_0_K_eV": {"O": -0.8}, "in_equilibrium_with": ["solid CaPtO₃ from the Materials Project", "solid CaPt₃O₆ (structure by analogy)"]}, "unpaired_electrons": {"0": 0, "-1": null, "-2": 2}, "capture_of_a_carrier": {"charge_before": -1, "captures": "hole", "zero_phonon_line_eV": 1.63, "relaxation_energy_eV": 0.47, "mean_phonon_energy_meV": 39, "huang_rhys_factor": 12.1, "classical_barrier_to_nonradiative_capture_eV": 0.73, "emission_peak_if_radiative_eV": 1.17, "emission_width_at_300_K_eV": 0.4}}, "ground_state": {"method": "r²SCAN", "program": "our DFT code", "energy_above_hull_meV_per_atom": 0, "magnetic_order": "none"}, "notes_on_the_results": {"notes": ["Charges from +2 to −4 were calculated, in a supercell of 78 atoms whose images lie 10.8 Å apart. There, at one mean-value k-point, away from Γ, VASP relaxed 19 defect structures with PBEsol, and then, with r²SCAN, the best at each charge that the defect held. A relaxation stops, often at its first step in the second functional, once it is predicted to gain under 4 meV more in the first or 8 meV in the second, and that gain is counted. One that runs out of steps may have up to 50 meV left. The size correction (after Kumagai and Oba) uses a static permittivity of 7.4 to 9.5 by axis. Of two sites it is on the one that is lowest at a charge of +2, by 0.60 eV in PBEsol. Its other charges were started only there, and on another site its levels may differ.", "Aligned by the mean electrostatic potential, HSE06's valence-band top lies 0.98 eV below r²SCAN's, and its conduction-band bottom 0.56 eV above r²SCAN's, whose gap is 1.37 eV with the supercell's settings. These values leave out spin–orbit coupling, which widens the ground state's gap by 0.06 eV. Unless it is said below, a deep level stays put while those edges move, so its depth changes by that edge's shift.", "At a charge of 0, its 3 nearest Pt (at first 2.03 Å away) move about 0.1 Å inwards. At a charge of −1, with one unpaired electron and 66% of the atoms' spin on one Pt and one O, its 3 nearest Pt (at first 2.03 Å away) move about 0.1 Å inwards. At a charge of −2, with two unpaired electrons and 68% of the atoms' spin on three Pt, its 3 nearest Pt (at first 2.03 Å away) move about 0.1 Å inwards. At a charge of −3, with one unpaired electron and 69% of the atoms' spin on two Pt, its 3 nearest Pt (at first 2.03 Å away) move about 0.1 Å inwards.", "By these energies the crystal can't form from O₂ at 1000 K and 1 bar (−1.10 eV for O), so the growth that needs the least of that gas is taken, whether or not it is the best.", "At a charge of −1 the defect can capture a hole from the valence-band top, which frees 1.63 eV. The atoms then move, by 2.8 amu^½ Å in mass-weighted distance, and give 0.47 eV to phonons, so the emission peaks at 1.17 eV. Of that relaxation, 0.14 eV is the correction for the cell's size, mostly for the ions' polarisation beyond it. The motion and its forces are only those within the cell. By the forces that set off that motion, the phonons' mean energy is 39 meV, and so the Huang–Rhys factor is 12. That makes the band 0.32 eV wide at half its height in the cold, and 0.40 eV at 300 K. The two states' parabolas cross 0.73 eV up, which is the classical barrier to capture without light. Any error in HSE06's gap passes into these energies. Stiff modes rule the phonons' mean energy, so the Huang–Rhys factor is a lower bound. In our tests in GaN, this method's emission peaks were 0.15 to 0.9 eV too low.", "The spin isn't settled, since with three unpaired electrons the charge of −1 lies only about 0.12 eV higher than with one. At a charge of −3 the defect has more electrons than its kind usually holds. The extra electrons may be trapped on the host's atoms beside it, and no run shows whether they would be lower if trapped far away.", "A charge more negative than −2 would be unusual for this defect, and isn't counted. Whether a charge more negative than −2 is stable isn't known, since that turns on an energy that this method can't give.", "These numbers aren't settled, and are only for information. With the Fermi level at the valence-band top, the formation energy came out at 8.03 eV at a charge of −3 and 11.32 eV at −4. Counted from the valence-band top, the runs put the level (−2/−3) at 2.80 eV.", "With the Fermi level less than 0.30 eV below the conduction-band bottom its energy is below zero, so it would form until it had pushed the Fermi level back.", "Each charge's spin was chosen at a k-point that splits degenerate levels, and in PBEsol unless another came close there, so a higher one may be the true one. In such a compound of Pt, HSE06's gap may be too wide as well as too narrow, and the levels' depths err with it. The edges' error also passes into the formation energies of charged states, and of those with a shallow or localised carrier.", "The remaining notes are on the crystal's structure and ground state.", "Learned potentials relaxed some other structures of this formula and put them higher, and DFT didn't calculate them, so one may still be lower."]}, "run_times": {"this_property": ["Our DFT code, r²SCAN single point (13 atoms, 4×4×4 k-mesh): 6 s on 4 vCPUs (AMD EPYC).", "Our DFT code, HSE06 single point with band energies (13 atoms, 108 k-points, bands at 2 k-points): 61 s on 16 vCPUs (AMD EPYC).", "Our DFT code, r²SCAN single point with band energies (13 atoms, 5×5×5 k-mesh, bands at 4 k-points): 7 s on 4 vCPUs (AMD EPYC).", "Our DFT code, r²SCAN DFPT Γ-point phonons, permittivity and Born charges with their ground state (13 atoms, 108 k-points, further k-points of its own for the field's response): 32 s on 16 vCPUs (AMD EPYC).", "pydefect, finite-size charge corrections, 22 runs: 2 to 4 s each on 4 vCPUs, summing to 51 s.", "Its runs, timed or not, include those on the perfect crystal, and any on an element, but not those behind its hull of competing phases."]}}